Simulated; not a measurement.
{"formula": "Fe8Co2Si", "space_group": "C2/m", "property": "plasma frequency and Fermi velocity", "method": {"name": "r²SCAN", "program": "The DFT code and BoltzTraP2 26.3.1", "known_error": "In our tests on 28 metals, its plasma frequencies missed the measured ones by 13% in the median and were mostly too high, most of all in the magnets Fe and FeSn, at 1.7 and 2.6 times the measured."}, "notes": ["BoltzTraP2 interpolated the bands from 10704 irreducible k-points. The sums over the Fermi surface are at 300 K, without spin–orbit coupling. The plasma frequency is Drude's, unscreened. All electrons are taken to have one mean free path λ, which isn't calculated. Correlations that make electrons heavier are left out.", "These are the figures of the magnetic order that is given, and can change much with that order.", "The remaining notes are on the crystal's structure and ground state.", "r²SCAN puts the magnetic metals Cr, Fe and Co too low in energy beside many of their compounds, so one that has been made can seem unstable, most of all where that element is among its competing phases.", "r²SCAN can give a metal moments that are too large, or that the real one lacks, and can choose the wrong order."], "values": {"plasma_frequency_eV": 4.64, "rms_fermi_velocity_1e5_m_per_s": 4.53, "resistivity_times_mean_free_path_1e-16_ohm_m2": 12.7, "lowest_plasma_frequency_eV": 4.55, "highest_plasma_frequency_eV": 4.74, "resistivity_times_mean_free_path_along_best_axis_1e-16_ohm_m2": 11.8, "resistivity_times_mean_free_path_along_worst_axis_1e-16_ohm_m2": 13.7, "spin_polarisation_of_current_percent": 72}, "structure": {"cell": {"a": 14.345, "b": 2.881, "c": 6.323, "beta": 105.11}, "sites": [["Fe", "4i", 0.0914, 0, 0.4516], ["Fe", "4i", 0.1797, 0, 0.9053], ["Fe", "4i", 0.361, 0, 0.8167], ["Fe", "4i", 0.456, 0, 0.2734], ["Co", "4i", 0.2726, 0, 0.3642], ["Si", "2a", 0, 0, 0]], "relaxed_in": "r²SCAN", "starting_structure": "a calculated one from the Alexandria database"}, "ground_state": {"method": "r²SCAN", "program": "dft", "energy_above_hull_meV_per_atom": 53, "magnetic_order": "ferromagnetic"}, "notes_on_the_results": {"notes": ["The plasma frequency is 4.74 eV along b, 4.63 at 5° from [10−1] and 4.55 at 26° from the normal to the ab plane, with a root mean square of 4.64.", "The resistivity times λ is 11.8 × 10⁻¹⁶ Ω m² along b, 12.8 at 21° from [10−1] and 13.7 at 22° from [101], with a harmonic mean of 12.7.", "The mean plasma frequency is 4.30 eV for the majority spin and 1.74 eV for the minority spin, which add in squares. In these sums the two spins have 0.17 and 0.29 states per eV and atom, with root-mean-square velocities of 6.99 and 2.12 × 10⁵ m/s. With one relaxation time, the current's spin polarisation is 72%, in favour of the majority spin."]}, "run_times": {"this_property": ["r²SCAN single point with band energies, 50 runs (11 atoms, 756 k-points, spin-polarised): from 30 s to 62 s (both of those: bands at 369 k-points) on 16 vCPUs (AMD EPYC), summing to 36 min.", "BoltzTraP2, band interpolation and Boltzmann transport, 3 runs (11 atoms, 14 bands): from 21 s (176 irreducible k-points) to 27 s (1,332 irreducible k-points) on 4 vCPUs (AMD EPYC), summing to 70 s.", "BoltzTraP2, band interpolation and Boltzmann transport, 2 runs (11 atoms, 14 bands): 65 s (3,634 irreducible k-points) and 5.4 min (10,704 irreducible k-points) on 32 vCPUs.", "Together these used 13 vCPU-hours."]}}